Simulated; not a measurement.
{"formula": "TlHIBr", "space_group": "R3m", "property": "Bader charges", "method": {"name": "r²SCAN+rVV10, with Bader's analysis of the density", "program": "our DFT code", "known_error": "In our tests on over 100 crystals, our DFT code's and VASP's mean charges of an element differed by 0.01 e in the median, and by about 0.3 e at most, in perchlorates, where our DFT code's match a calculation with all the electrons."}, "notes": ["A Bader charge is not an oxidation state: in a salt it's usually smaller, and in an alloy it also counts how the atoms share the space.", "Our own script averages the atoms' charges, and gives any maximum of the density on a bond between two like atoms of a non-metal or metalloid to those atoms.", "The values leave out spin–orbit coupling.", "The remaining notes are on the crystal's structure and ground state.", "Without spin–orbit coupling, the gap in r²SCAN+rVV10 of a halide of Tl or Pb is typically about 10% too narrow.", "With spin–orbit coupling a gap in r²SCAN+rVV10 is usually too narrow, so it needn't be nearer the real one than the gap without."], "structure": {"cell": {"a": 5.062, "c": 21.591}, "sites": [["Tl", "3a", 0, 0, 0], ["H", "3a", 0, 0, 0.4883], ["I", "3a", 0, 0, 0.5868], ["Br", "3a", 0, 0, 0.4168]], "relaxed_in": "r²SCAN+rVV10", "starting_structure": "a calculated one from the Alexandria database"}, "values": {"mean_charges_e": {"Tl": 0.64, "H": 0.23, "I": -0.5, "Br": -0.38}, "mean_basin_volumes_Å3": {"Tl": 34.7, "H": 4.8, "I": 53.9, "Br": 40.7}}, "ground_state": {"method": "r²SCAN+rVV10", "program": "our DFT code", "energy_above_hull_meV_per_atom": 96, "magnetic_order": "none"}, "notes_on_the_results": {"notes": ["The basins leave out 16% of the cell, where the density is under 0.001 electrons per bohr³."]}, "run_times": {"this_property": ["Our DFT code, r²SCAN+rVV10 single point with Bader charges (4 atoms, 256 k-points): 12 s on 4 vCPUs (Intel Xeon)."]}}